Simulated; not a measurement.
{"formula": "BaSr2TiO5", "space_group": "Immm", "property": "band gap under pressure", "method": {"name": "r²SCAN, from cells of slightly less and more volume with the shape and atoms relaxed, at 0 K", "program": "dft", "known_error": "In our tests of r²SCAN on nine mostly stiff crystals without moments, the gap's dE/d ln V was on average 1.0 eV from the measured one and its dE/dP 7 meV per GPa, though a soft crystal's error per GPa can be many times that."}, "notes": ["The remaining notes are on the crystal's structure and ground state.", "In a wide-gap oxide of Ti, V, Nb, Ta, Mo or W, the gap in r²SCAN is typically 0 to 15% below the measured edge of absorption, by our tests."], "caution": "Some of these results are doubtful; see the notes after them.", "structure": {"cell": {"a": 3.878, "b": 5.987, "c": 11.74}, "sites": [["Ba", "2a", 0, 0, 0], ["Sr", "4j", 0.5, 0, 0.2863], ["Ti", "2c", 0.5, 0.5, 0], ["O", "2d", 0.5, 0, 0.5], ["O", "8l", 0, 0.2309, 0.376]], "relaxed_in": "r²SCAN", "starting_structure": "a calculated one from the Alexandria database"}, "values": {"gap_slope_with_pressure_meV_per_GPa": 7.4, "gap_slope_with_log_volume_eV": -0.86, "least_direct_gap_slope_with_log_volume_eV": -0.86, "hydrostatic_bulk_modulus_GPa": 116}, "ground_state": {"method": "r²SCAN", "program": "dft", "energy_above_hull_meV_per_atom": 29, "band_gap_eV": 3.18, "magnetic_order": "none"}, "notes_on_the_results": {"notes": ["With 2% less and more volume (steps of 0.02 in ln V), and the shape and atoms relaxed, the pressure changes by +2.43 and −2.21 GPa, which is a bulk modulus of 116 GPa. Each 1% of volume changes a by 0.32%, b by 0.38% and c by 0.30%.", "The r²SCAN gap changes by +17 meV when squeezed and by −18 meV when stretched, so dE/d ln V is −0.86 eV and dE/dP is 7.4 meV per GPa.", "The gap stays direct, so the least direct gap has nearly the same slope.", "A slope of under 1 eV in the volume is within the method's error, so even its sign is unsure."]}, "run_times": {"this_property": ["r²SCAN relaxation in a fixed cell, 6 runs (9 atoms, 320 k-points): from 6 s (1 step) to 11 s (4 steps) on 16 vCPUs (AMD EPYC), summing to 55 s.", "r²SCAN single point with band energies, 3 runs (9 atoms, 64 k-points): from 9 s (bands at 30 k-points) to 14 s (bands at 58 k-points) on 4 vCPUs (AMD EPYC), summing to 33 s.", "Together these used 17 vCPU-minutes."]}}